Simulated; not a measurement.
{"formula": "ZnCl2·3H2O", "space_group": "P-1", "property": "effective masses", "method": {"name": "r²SCAN+rVV10 without spin–orbit coupling or phonons, as the bare bands' conductivity masses, averaged over each edge's carriers at 300 K", "program": "The DFT code and BoltzTraP2 26.3.1"}, "notes": ["A carrier's mass is the harmonic mean over directions.", "The distance to the next band is the least at one k-point, among the states within 0.1 eV of the edge.", "Values are capped at 50 mₑ. A heavier mass is only rough, and the interpolation's noise can make it far too light.", "The remaining notes are on the crystal's structure and ground state.", "In a crystal of molecules, the gap in r²SCAN+rVV10 was typically 35 to 45% narrower than by G₀W₀ in our tests."], "caution": "Some of these results are doubtful; see the notes after them.", "values": {"electron_mass_mₑ": 0.44, "electron_masses_by_direction_mₑ": {"at 6° from the normal to the ab plane": 0.42, "at 6° from [110]": 0.45, "at 9° from [1−10]": 0.46}, "electron_density_of_states_mass_mₑ": 0.44, "effective_density_of_conduction_states_at_300_K_per_cm3": 7.3e+18, "conduction_bottom_at": "Γ", "distance_to_the_next_conduction_band_eV": 0.85, "hole_mass_mₑ": 3.2, "hole_masses_by_direction_mₑ": {"at 4° from [10−1]": 1.5, "at 27° from the normal to the bc plane": 4.3, "normal to the ac plane": "over 50"}, "hole_density_of_states_mass_mₑ": 4.6, "effective_density_of_valence_states_at_300_K_per_cm3": 2.5e+20, "valence_top_at": "Γ", "distance_to_the_next_valence_band_eV": 0.07}, "structure": {"cell": {"a": 6.298, "b": 6.513, "c": 14.021, "alpha": 91.69, "beta": 99.3, "gamma": 95.4}, "sites": [["Zn", "1a", 0, 0, 0], ["Zn", "1b", 0, 0, 0.5], ["Zn", "2i", 0.3789, 0.6018, 0.2589], ["O", "2i", 0.075, 0.7097, 0.4571], ["O", "2i", 0.0928, 0.0823, 0.8665], ["O", "2i", 0.0824, 0.7075, 0.9747], ["O", "2i", 0.1076, 0.9517, 0.6465], ["O", "2i", 0.3091, 0.1169, 0.4935], ["O", "2i", 0.3148, 0.0959, 0.0667], ["H", "2i", 0.0123, 0.9065, 0.1913], ["H", "2i", 0.0371, 0.6423, 0.393], ["H", "2i", 0.0781, 0.6619, 0.9077], ["H", "2i", 0.0519, 0.8269, 0.6746], ["H", "2i", 0.178, 0.6318, 0.496], ["H", "2i", 0.2049, 0.1961, 0.8671], ["H", "2i", 0.2114, 0.6601, 0.0119], ["H", "2i", 0.2642, 0.9618, 0.6656], ["H", "2i", 0.3613, 0.2434, 0.0728], ["H", "2i", 0.361, 0.0448, 0.1306], ["H", "2i", 0.3657, 0.0898, 0.4344], ["H", "2i", 0.3556, 0.26, 0.5153], ["Cl", "2i", 0.0319, 0.462, 0.2487], ["Cl", "2i", 0.379, 0.9517, 0.2816], ["Cl", "2i", 0.4206, 0.5337, 0.6168], ["Cl", "2i", 0.4958, 0.5667, 0.1158]], "relaxed_in": "r²SCAN+rVV10", "starting_structure": "a measured one from the Crystallography Open Database"}, "ground_state": {"method": "r²SCAN+rVV10", "program": "dft", "energy_above_hull_meV_per_atom": 0, "magnetic_order": "none"}, "notes_on_the_results": {"notes": ["Holes, whose edge lies at Γ: 1.48 mₑ at 4° from [10−1], 4.31 at 27° from the normal to the bc plane and 55 normal to the ac plane, with a harmonic mean of 3.24. Their density-of-states mass, with all bands and valleys, is 4.58 mₑ. At the edge's own wavevector, the next band lies 0.14 eV lower. Among the states within 0.1 eV of the edge, that vertical distance falls to about 0.07 eV."], "on_the_method": {"known_error": "We have no test on crystals of molecules or on bands as narrow as its holes', whose masses depend strongly on the functional, and whose real carriers often hop as small polarons."}}, "run_times": {"this_property": ["r²SCAN+rVV10 single point with band energies, 5 runs (48 atoms, 24 k-points): from 17 s (bands at 58 k-points) to 58 s (bands at 320 k-points) on 16 vCPUs (AMD EPYC), summing to 3.0 min.", "BoltzTraP2, band interpolation and Boltzmann transport (48 atoms, 8 bands, 583 irreducible k-points): 7 s on 4 vCPUs (Intel Xeon).", "Together these used 49 vCPU-minutes."]}}